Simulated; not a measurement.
{"formula": "WFePd4", "space_group": "P4/mmm", "property": "electric field gradients and quadrupole couplings", "method": {"name": "r²SCAN", "program": "our DFT code", "known_error": "In our tests on 74 crystals, none a known magnet or with a U, 83 quadrupole couplings lay typically 10% from the measured ones, but small ones can be far off, and in four salts with nearly degenerate d orbitals Fe's Mössbauer splittings were mostly 1.6 to 3 times too large."}, "notes": ["The gradients are for atoms at rest. Vzz is the tensor's principal value of largest size. A coupling is the size of eQVzz/h, for the isotope's tabulated quadrupole moment Q (Stone, IAEA, INDC(NDS)-0833, 2021). A site's number counts its element's sites in the structure's order.", "Spin–orbit coupling is left out, which can move the gradients at and beside W. In our tests it moved some heavy elements' by next to nothing, and Bi's in Bi₂Se₃ by over half.", "We haven't compared a gradient at W with measurement, so the known error doesn't cover it.", "The gradients are those of the magnetic state, whose order, uneven filling of the orbitals or slight distortion can give a site a gradient or an asymmetry that the structure's symmetry forbids. Where it makes a site's atoms differ, the largest is given. An NQR line leaves out the hyperfine field of that order, which would split it.", "The remaining notes are on the crystal's structure and ground state.", "r²SCAN puts the magnetic metals Cr, Fe and Co too low in energy beside many of their compounds, so one that has been made can seem unstable, most of all where that element is among its competing phases.", "r²SCAN can give a metal moments that are too large, or that the real one lacks, and can choose the wrong order."], "caution": "Some of these results are doubtful; see the notes after them.", "values": {"sites": {"W": {"Vzz_1e21_V_per_m2": 3.88, "asymmetry": 0.0}, "Fe": {"Vzz_1e21_V_per_m2": 2.61, "asymmetry": 0.0}, "Pd1": {"Vzz_1e21_V_per_m2": 5.85, "asymmetry": 0.0, "Vzz_axis": "along c", "isotope": "105Pd", "quadrupole_coupling_size_MHz": 93.4, "highest_NQR_line_MHz": 28.0}, "Pd2": {"Vzz_1e21_V_per_m2": 0.27, "asymmetry": 0.0, "Vzz_axis": "along c", "isotope": "105Pd", "quadrupole_coupling_size_MHz": 4.3, "highest_NQR_line_MHz": 1.29}}}, "structure": {"cell": {"a": 2.752, "c": 11.566}, "sites": [["W", "1a", 0, 0, 0], ["Fe", "1d", 0.5, 0.5, 0.5], ["Pd", "2g", 0, 0, 0.3464], ["Pd", "2h", 0.5, 0.5, 0.167]], "relaxed_in": "r²SCAN", "starting_structure": "a calculated one from the Alexandria database"}, "ground_state": {"method": "r²SCAN", "program": "our DFT code", "energy_above_hull_meV_per_atom": 35, "magnetic_order": "antiferromagnetic", "kind_of_order_is_decided_in_this_method": false}, "notes_on_the_results": {"notes": ["At Pd2, a coarser mesh of k-points changes the gradient by 21%.", "By Löwdin's projections, Pd1's d orbitals hold 9.36 electrons, and dxy + dx²−y² − (dxz + dyz)/2 − dz² is +0.02, with z along the axis of Vzz; Pd2's d orbitals hold 9.22 electrons, and dxy + dx²−y² − (dxz + dyz)/2 − dz² is +0.05, with z along the axis of Vzz. These counts move charge from anions to cations, so they compare only between sites with like neighbours, and to about 0.03 electron. A positive imbalance makes Vzz more positive, but uneven p orbitals, which aren't counted, often outweigh it.", "The gradient at Pd1 and Pd2 is what is left of large parts that cancel. In our repeats of gradients over 0.3 × 10²¹ V/m² that passed our other checks, our DFT code's and VASP's sizes differed by over a quarter at 3 of 36 sites of Pd and 12 of 55 of Pt.", "At W and Fe, a coarser mesh of k-points may change the gradient by up to a quarter, or by 0.04 × 10²¹ V/m² where it is small.", "The remaining notes are on the crystal's structure and ground state.", "The magnetic order is undecided, since the lowest states are too close to rank with confidence."]}, "run_times": {"this_property": ["Our DFT code, r²SCAN single point with electric field gradients, 2 runs (12 atoms, spin-polarised): 23 s (676 k-points) and 33 s (1,024 k-points) on 16 vCPUs (AMD EPYC).", "Our DFT code, r²SCAN single point (12 atoms, 648 k-points, spin-polarised): 40 s on 16 vCPUs (AMD EPYC).", "Together these used 26 vCPU-minutes."]}}